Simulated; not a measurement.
{"formula": "Rb3CeSc2S6", "space_group": "C2/m", "property": "band gap", "method": {"name": "HSE06, without phonons or spin–orbit coupling", "program": "dft", "known_error": "We have no test on such magnets, and in our tests on 44 magnetic insulators of 3d metals HSE06 missed the measured gap by 0.7 eV on average."}, "notes": ["Coordinates of k are in the reciprocal axes of the conventional cell.", "The remaining notes are on the crystal's structure and ground state.", "r²SCAN leaves the 4f electron of trivalent Ce at the Fermi level, which can make an insulator a metal. A partly filled 4f shell has several states in r²SCAN, and a calculation can end in one that is up to 0.1 eV per atom above the lowest.", "r²SCAN+rVV10 can choose the wrong magnetic order, or give one to a crystal that really has none."], "caution": "The crystal's structure or ground state is in some doubt; see the notes after the results.", "structure": {"cell": {"a": 6.879, "b": 11.914, "c": 7.916, "beta": 106.89}, "sites": [["Rb", "2a", 0, 0, 0], ["Rb", "4g", 0, 0.3378, 0], ["Ce", "2d", 0, 0.5, 0.5], ["Sc", "4h", 0, 0.167, 0.5], ["S", "4i", 0.207, 0, 0.6875], ["S", "8j", 0.241, 0.3222, 0.6892]], "relaxed_in": "r²SCAN+rVV10", "starting_structure": "a calculated one from the Alexandria database"}, "values": {"band_gap_eV": 2.66, "gap_type": "direct", "valence_top_at": "zone-boundary point k = (0, 1, 0)", "conduction_bottom_at": "zone-boundary point k = (0, 1, 0)", "least_direct_gap_eV": 2.66}, "ground_state": {"method": "r²SCAN+rVV10", "program": "dft", "energy_above_hull_meV_per_atom": 22, "band_gap_eV": 0.42, "magnetic_order": "ferromagnetic", "kind_of_order_is_decided_in_this_method": false}, "notes_on_the_results": {"notes": ["Both edges belong to the majority spin.", "The remaining notes are on the crystal's structure and ground state.", "The magnetic order is undecided, since the lowest states are too close to rank with confidence."]}, "run_times": {"this_property": ["HSE06 single point with band energies (12 atoms, 3×3×3 k-mesh, bands at 5 k-points, spin-polarised): 3.8 min on 16 vCPUs (Intel Xeon)."]}}